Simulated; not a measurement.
{"step": "RuCl2(CO)3* → RuCl2(CO)2* + CO*", "covered_by": "CH3*, 4 in the cell, or 3.9 a nm²", "face": "Ru(0001)", "about": "Part of a network of reactions for the thermal atomic layer deposition of Ru on itself. The slab was cut from the crystal at rev-vdW-DF2's lattice (a = 2.711, c = 4.276 Å), and is 6.4 Å thick, with its lowest 50% of atoms held. In rev-vdW-DF2's tests of this slab with Cl, CO and an adatom, a finer k-mesh than the energies' moved an energy of adsorption by up to 0.01 eV (0.5%), a wider cell (where the site was the same) by 0.01 eV (0.6%), and more held layers by 0.07 eV (3.3%), where the percentages are of those energies' mean size.", "method": "Plane-wave PAW DFT in our DFT code. rev-vdW-DF2 made the structures and vibrations, from starts that learned potentials proposed, and r²SCAN+rVV10, optB88-vdW and RPBE are single points on those structures. optB88-vdW is close kin to rev-vdW-DF2, so their agreement shows little. RPBE has no dispersion, so it binds large fragments too weakly, to the slab and to each other. A star marks what is adsorbed. Energies are electronic, with no zero-point energy unless they say so. PET-MAD ran with D3 dispersion. The slab is Ru64, with its lowest 32 atoms held, in a cell of 1.02 nm² by 25 Å, with a dipole correction. Its k-mesh is 2×2 shifted for structures and 3×3 shifted for energies, which are extrapolated from a Gaussian smearing of 0.2 eV. Each energy had a search for lower electronic states. rev-vdW-DF2's also tested for a magnet, and the other methods have spin only where it found one. In a bond or a structure the slab's atoms are marked (s) and the layer's (l), and z is from the slab's highest atom under the layer alone. Atoms count as bonded within 1.22 times the sum of their covalent radii plus 0.1 Å, and hollows of different stacking aren't told apart. Wavenumbers are with the slab held still, so by the reduced mass the stretch of a bond to one of its atoms is too low, by up to about half where that atom is much the lighter. The layer is held still too, so the stretch of a heavy atom's bond to one of its light atoms can be several times too low. The layer's copies are spectators, and whatever the equation names is added to them. Every structure has that same count, which stay whole on the slab but are arranged anew, and its energy is taken against the layer alone, as its own search arranged it, which needn't be the lowest way. What is added can squeeze the spectators into the rest of a small cell, which can cost more than on a wide face at this coverage. Only a metal atom that is added, bare or in a complex, may bond to spectators, and not if one of its ligands is their like. Any other bond to one counts as another species, and so as another step. Whether such a layer would form, or last at a process's temperature, isn't tested here. Each reactant and product is at its lowest found, in a cell of its own with the whole layer. But RuCl2(CO)3* was sought by landing the free molecule, so a lower form may lie behind a barrier. A path may pass through such a form, and the values still count from the given one.", "the_layer_alone_in_rev-vdW-DF2": {"copies_by_their_bonds": {"C to 3 Ru": 4}}, "search": "The learned potential PET-MAD began 18 scans and 40 guesses with the bonds half made, tried tops in 64 further arrangements of the spectators, and refined the lowest. DFT tried 3 of its lowest paths, and a lower one may exist. Moves between sites, of the spectators too, are taken to be faster than the step.", "known_errors": ["Against 15 barriers of small molecules on Ru, Rh, Ir and NiAl, derived from measurements (three are those of functionals that match molecular beams, one of them RPBE), the mean absolute error was 0.41 eV (46% of the mean size) in rev-vdW-DF2, 0.50 (55%) in r²SCAN+rVV10, 0.35 (39%) in optB88-vdW and 0.16 (18%) in RPBE. On average rev-vdW-DF2 put the 7 from the gas 0.56 eV (77%) too low, the 5 splittings on the surface 0.29 eV (31%) too low and the 3 recombinations 0.28 eV (22%) too high. In rev-vdW-DF2, 29 differences between them of over 0.2 eV (0.87 on average) were 58% off, and 86% had the right sign. So rev-vdW-DF2 missed our pass mark (0.2 eV and 25%, with differences under 50% off and 85% right in sign). RPBE met it. Trends between faces are barely tested. No measured case had a halogen, a precursor or a large ligand, or was on Mo or a silicide.", "In all 26 whole reactions that were checked against tabulated enthalpies (of metal halides, carbonyls and RuO₄), all four methods put the way from the gaseous precursor to the film too far uphill, by a mean 1.6 to 1.9 eV a molecule (47% to 57% of the mean size). Their spread doesn't show this error, and how it's shared among the steps is unknown.", "That check is of clean faces. Among spectators only two values were checked, water's binding among O on Ru and CO's barrier to burning among O on Rh (with 0.44 of a layer, against the measured 0.5), and the mean absolute error was 0.18 eV (20% of the mean size) in rev-vdW-DF2, 0.33 (37%) in r²SCAN+rVV10, 0.18 (21%) in optB88-vdW and 0.27 (30%) in RPBE. These are too few for a pass.", "A lower arrangement may exist. A fragment that is no step's reactant has seldom had such a start.", "Of 161 random states and tops on covered faces, a search twice as long from another seed found one lower by over 0.1 eV for 29 (18%), by 1.12 eV at most, and only a higher one for 25. It found one for 1 of the 2 that had none.", "In 14 random cases with no spin in the narrower cells, VASP's r²SCAN+rVV10 gave the saddles' heights over their two ends within 0.008 eV of this program's on average (1.0% of their mean size), and 0.04 eV at worst."], "outcome": "The top is a saddle that was converged on DFT's forces, with a negative curvature along its mode. DFT relaxations from its two sides gave the structures before and after it. Those could stop at 0.05 eV/Å, so either may be a shelf and no true minimum.", "top_above_the_reactants_eV": {"covered": {"rev-vdW-DF2": 0.26, "r²SCAN+rVV10": 0.2, "optB88-vdW": 0.31, "RPBE": 0.38, "range": "0.18 eV, 63% of their mean size (0.11 eV without RPBE)"}, "clean": {"rev-vdW-DF2": 0.2, "r²SCAN+rVV10": 0.15, "optB88-vdW": 0.2, "RPBE": 0.19}}, "top_above_the_free_molecule_eV": {"covered": {"rev-vdW-DF2": -4.11, "r²SCAN+rVV10": -4.66, "optB88-vdW": -4.18, "RPBE": -1.57, "range": "3.09 eV, 85% of their mean size (0.55 eV without RPBE)", "signs": "agree"}, "clean": {"rev-vdW-DF2": -4.63, "r²SCAN+rVV10": -5.22, "optB88-vdW": -4.54, "RPBE": -2.5}}, "rise_of_the_top_from_the_clean_face_eV": {"rev-vdW-DF2": 0.53, "r²SCAN+rVV10": 0.57, "optB88-vdW": 0.36, "RPBE": 0.93, "range": "0.57 eV, 95% of their mean size (0.21 eV without RPBE)", "signs": "agree"}, "entrance": "PET-MAD pressed the molecule through the layer onto the slab and lifted it off in several ways, and DFT relaxed only the highest point of the lowest one or two, with the height of its centre held and springs that keep its bonds from stretching far, which can raise it. A point whose layer then moved by over 0.8 Å is passed over, so the easiest way in may be lower. It lay 4.5 Å from the slab, and at -0.57 eV against the free molecule in rev-vdW-DF2. So no clear barrier over the gas was seen, but the potential may hide one further in.", "rates": {"about": "By transition-state theory, at kT/h over the highest in free energy of the top and the two sides, with no tunnelling, diffusion or count of equivalent paths. Where two fragments meet, a constant is per site, and is to be multiplied by both coverages. The adsorbate's atoms vibrate harmonically on a rigid slab, with imaginary modes and those under 50 cm⁻¹ raised to that, which understates the entropy of what is loosely bound. They leave out the layer's own vibrations and the entropy of its arrangements. The products apart have no energy here, so no rise to them is counted.", "°C": [200, 300, 400], "forward": {"rev-vdW-DF2_zero_point_change_to_the_top_eV": -0.01, "rev-vdW-DF2_prefactor_over_the_top_at_300_°C_per_s": "2.1e+12", "log10_rate_constant_per_s": {"rev-vdW-DF2": [9.7, 10.1, 10.5], "r²SCAN+rVV10": [10.3, 10.7, 10.9], "optB88-vdW": [9.2, 9.7, 10.1], "RPBE": [8.4, 9.1, 9.6], "range": [1.9, 1.6, 1.3], "range_without_RPBE": [1.1, 1.0, 0.8]}}, "from_the_gas": {"about": "Of an ideal gas that is trapped at every collision, and then either leaves or takes this step, on 15 sites a nm². It assumes a free way to where the path begins, which may be a ready hole in the layer, so the real chance may be orders of magnitude lower.", "collisions_per_site_and_s_at_10_Pa": [5000.0, 4600.0, 4200.0], "log10_chance_per_collision_if_the_way_in_is_free": {"rev-vdW-DF2": [0.0, 0.0, 0.0], "r²SCAN+rVV10": [0.0, 0.0, 0.0], "optB88-vdW": [0.0, 0.0, 0.0], "RPBE": [0.0, 0.0, 0.0], "range": [0.0, 0.0, 0.0], "range_without_RPBE": [0.0, 0.0, 0.0]}}}, "in_rev-vdW-DF2": {"apart": {"RuCl2(CO)3*": "Ru to 3 Ru; C to 1 Ru (×2); Cl to 3 Ru; Cl to 1 Ru"}, "along_the_path": {"before": {"eV_against_the_top_on_the_structures_mesh": -0.22, "parting_Ru1–C2_Å": 2.15, "bonded": "Ru to 3 Ru; C to 1 Ru (×2); Cl to 3 Ru; Cl to 1 Ru"}, "top": {"eV_against_the_top_on_the_structures_mesh": 0.0, "parting_Ru1–C2_Å": 3.15, "bonded": "Ru to 3 Ru; C to 2 Ru; C to 1 Ru; O to 1 Ru; Cl to 2 Ru; Cl to 1 Ru"}, "after": {"eV_against_the_top_on_the_structures_mesh": -0.17, "parting_Ru1–C2_Å": 3.55, "bonded": "Ru to 3 Ru; C to 3 Ru; C to 1 Ru; O to 1 Ru; Cl to 2 Ru; Cl to 1 Ru"}}, "at_the_top": {"bonds_to_the_slab_Å": {"Ru1–Ru(s)": [2.6, 2.72, 2.9], "C2–Ru(s)": [1.9, 2.47], "C6–Ru(s)": [2.06], "O7–Ru(s)": [2.35], "Cl8–Ru(s)": [2.46, 2.61], "Cl9–Ru(s)": [2.46]}, "own_bonds_Å": {"C2–O3": 1.18, "Ru1–C4": 1.89, "C4–O5": 1.16, "Ru1–C6": 1.91, "C6–O7": 1.23, "Ru1–Cl8": 2.59, "Ru1–Cl9": 2.46}, "bader_charge_e": -1.43, "bader_charges_e": {"Ru1": 0.63, "C2": 0.72, "O3": -1.12, "C4": 0.91, "O5": -1.1, "C6": 0.59, "O7": -1.11, "Cl8": -0.46, "Cl9": -0.48}, "work_function_eV": {"the_layer_alone": 4.04, "with_it": 5.28}, "wavenumbers_cm-1": "117i 47 60 71 98 115 117 135 139 147 169 188 224 234 245 260 387 390 423 428 458 466 474 559 1523 1803 1970", "to_the_nearest_spectators_Å": ["O3–H(l) 2.20", "Cl8–H(l) 2.82", "C2–C(l) 3.09"], "structure_Å": "Ru1 0.00 0.00 2.20; C2 2.89 1.17 1.73; O3 3.28 1.35 2.83; C4 0.48 0.67 3.89; O5 0.78 1.18 4.89; C6 -1.10 1.52 1.85; O7 -1.73 2.51 2.21; Cl8 1.72 -1.93 2.07; Cl9 -1.87 -1.59 2.45; Ru(s) 1.86 0.89 0.16; Ru(s) -0.81 0.93 -0.09; Ru(s) 0.56 -1.44 -0.04; Ru(s) 4.65 0.86 0.02; Ru(s) -2.18 3.19 -0.01; Ru(s) 3.22 -1.47 -0.03; Ru(s) -2.16 -1.48 0.01; H(l) 5.27 0.54 2.34; H(l) 1.12 -4.67 2.34; C(l) 1.96 4.11 1.70"}}, "doubts": ["Some of these results are doubtful; see the notes after them."], "notes_on_the_results": {"doubts": ["On PET-MAD 6 of 56 starts of RuCl2(CO)3* broke up, so it may split where it reaches the slab, as most of those starts put it in a ready hole in the layer. Its state is only the lowest that stayed whole.", "In rev-vdW-DF2 1 of 5 starts of RuCl2(CO)3* on the clean face didn't stay as they were. The lowest of those became RuCl(CO)3* + Cl*, 0.22 eV below the given state, which may be short-lived.", "On PET-MAD 61 of 112 starts of RuCl2(CO)3* on the clean face broke up, so it may split as it lands. Its state is only the lowest that stayed whole."]}, "run_times": ["a search for a fragment's layers with the learned potential PET-MAD (120 atoms): 2,572 s on 16 vCPUs (AMD EPYC).", "anneals by molecular dynamics, and relaxations with a learned potential, and not DFT (80 atoms): 113 s on one shared H100.", "relaxations with a learned potential, and not DFT (80 atoms): 1 s on one shared H100.", "rev-vdW-DF2 relaxation of a slab in our DFT code, 4 runs (80 atoms): 38 to 68 s each on 16 vCPUs (AMD EPYC).", "rev-vdW-DF2 single point on a slab in our DFT code, with a search for lower electronic states, 4 runs (80 to 89 atoms): 24 to 755 s each on 16 vCPUs (AMD EPYC, Intel Xeon).", "a search for a fragment's poses with the learned potential PET-MAD (73 atoms): 841 s on 16 vCPUs (AMD EPYC).", "a search for a step's saddles with the learned potential PET-MAD, 2 runs (73 to 89 atoms): 927 to 1,805 s each on 16 vCPUs (AMD EPYC).", "a search for a fragment's poses among spectators with the learned potential PET-MAD (89 atoms): 1,480 s on 16 vCPUs (Intel Xeon).", "rev-vdW-DF2 search for a saddle and its ends in our DFT code, with the learned potential PET-MAD choosing the steps (89 atoms): 947 s on 16 vCPUs (AMD EPYC).", "r²SCAN+rVV10 single point on a slab in our DFT code, with a search for lower electronic states, 2 runs (80 to 89 atoms): 191 to 204 s each on 16 vCPUs (AMD EPYC).", "optB88-vdW single point on a slab in our DFT code, with a search for lower electronic states, 2 runs (80 to 89 atoms): 59 to 90 s each on 16 vCPUs (AMD EPYC, Intel Xeon).", "RPBE single point on a slab in our DFT code, with a search for lower electronic states, 2 runs (80 to 89 atoms): 49 to 82 s each on 16 vCPUs (AMD EPYC, Intel Xeon).", "rev-vdW-DF2 force constants of an adsorbate by finite differences in our DFT code, 2 runs (89 atoms): 327 to 428 s each on 16 vCPUs (AMD EPYC)."]}